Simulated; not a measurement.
{"formula": "SmCrS3", "space_group": "Pnma", "property": "electric field gradients and quadrupole couplings", "method": {"name": "r²SCAN", "program": "our DFT code", "known_error": "In our tests on 74 crystals, none a known magnet or with a U, 83 quadrupole couplings lay typically 10% from the measured ones, but small ones can be far off, and in four salts with nearly degenerate d orbitals Fe's Mössbauer splittings were mostly 1.6 to 3 times too large."}, "notes": ["The gradients are for atoms at rest. Vzz is the tensor's principal value of largest size. A coupling is the size of eQVzz/h, for the isotope's tabulated quadrupole moment Q (Stone, IAEA, INDC(NDS)-0833, 2021). A site's number counts its element's sites in the structure's order.", "The gradients are those of the magnetic state, whose order, uneven filling of the orbitals or slight distortion can give a site a gradient or an asymmetry that the structure's symmetry forbids. Where it makes a site's atoms differ, the largest is given. An NQR line leaves out the hyperfine field of that order, which would split it.", "Any hyperfine field from the 4f moments of Sm is left out.", "The remaining notes are on the crystal's structure and ground state.", "The measured crystal that matches it was made under high pressure, and may be only metastable at normal pressure.", "Sm is calculated as trivalent, with its 4f electrons held in the core, so their moment and levels are left out. Its PAW file is pslibrary's, regenerated with an added f projector that was set by agreement with VASP.", "Sm's empty 4f level may really lie below the conduction band, and narrow the gap.", "r²SCAN can choose the wrong magnetic order, or give one to a crystal that really has none."], "caution": "Some of these results are doubtful; see the notes after them.", "values": {"sites": {"Sm": {"Vzz_1e21_V_per_m2": null}, "Cr": {"Vzz_1e21_V_per_m2": -2.22, "asymmetry": 0.65, "isotope": "53Cr", "quadrupole_coupling_size_MHz": 8.05, "highest_NQR_line_MHz": 4.29}, "S1": {"Vzz_1e21_V_per_m2": -2.94, "asymmetry": 0.42, "Vzz_axis": "along b", "isotope": "33S", "quadrupole_coupling_size_MHz": 4.93, "highest_NQR_line_MHz": 2.54}, "S2": {"Vzz_1e21_V_per_m2": -4.77, "asymmetry": 0.48, "Vzz_axis": "at 75° to its shortest bond (to Cr)", "isotope": "33S", "quadrupole_coupling_size_MHz": 8.01, "highest_NQR_line_MHz": 4.16}, "S3": {"Vzz_1e21_V_per_m2": 1.05, "asymmetry": 0.82, "Vzz_axis": "along b", "isotope": "33S", "quadrupole_coupling_size_MHz": 1.77, "highest_NQR_line_MHz": 0.979}}}, "structure": {"cell": {"a": 7.668, "b": 3.749, "c": 13.037}, "sites": [["Sm", "4c", 0.0908, 0.25, 0.1712], ["Cr", "4c", 0.345, 0.25, 0.949], ["S", "4c", 0.1943, 0.25, 0.7894], ["S", "4c", 0.3394, 0.25, 0.5058], ["S", "4c", 0.4833, 0.25, 0.1113]], "relaxed_in": "r²SCAN", "starting_structure": "a measured one from the Crystallography Open Database"}, "ground_state": {"method": "r²SCAN", "program": "our DFT code", "energy_above_hull_meV_per_atom": 0, "magnetic_order_without_4f_moments": "antiferromagnetic"}, "notes_on_the_results": {"notes": ["In 10²¹ V/m², Vzz comes out as −1.93 (asymmetry 0.09) at Sm. That isn't given as a value, since the 4f electrons are frozen as a round shell, which leaves out their own gradient.", "By Löwdin's projections, S1's p orbital along the axis of Vzz holds 1.62 electrons, and the two across it 1.57 each on average; S2's p orbital along the axis of Vzz holds 1.64 electrons, and the two across it 1.54 each on average; S3's p orbital along the axis of Vzz holds 1.57 electrons, and the two across it 1.57 each on average. These counts move charge from anions to cations, so they compare only between sites with like neighbours, and to about 0.03 electron. In our tests an imbalance of under 0.2 electron followed the gradient poorly.", "Where the asymmetry is near 1, Vzz's sign and axis say little.", "The remaining notes are on the crystal's structure and ground state.", "Against the structure on which the magnetic orders were first compared, the lowest one's relaxation strains the crystal by up to 1.6% and shifts atoms by up to 0.07 Å.", "Without a U, the gap in r²SCAN of a compound with moments on an open d shell can be several times too narrow."]}, "run_times": {"this_property": ["Our DFT code, r²SCAN single point with electric field gradients (20 atoms, 112 k-points, spin-polarised): 44 s on 16 vCPUs (AMD EPYC).", "Our DFT code, r²SCAN single point (20 atoms, 112 k-points, spin-polarised): 44 s on 16 vCPUs (AMD EPYC).", "Together these used 23 vCPU-minutes."]}}